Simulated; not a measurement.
{"formula": "Fe6CoNi", "space_group": "R-3m", "property": "relaxed structure and formation energy", "method": {"name": "r²SCAN", "program": "dft", "known_error": "On magnetic metals in our tests, it missed measured formation enthalpies by 0.08 eV per atom and volumes by 2% on average. Its competing phases and elements may have used any of our builds. Put on one zero, their energies agreed within 0.13 meV per atom in nine of ten, but about one magnetic run in fifty ended in another state."}, "notes": ["A learned potential took the relaxation's first steps, and DFT finished it. No distortion of lower symmetry was looked for, except any that an order of spins or orbitals brings, so the crystal may be unstable against one.", "The hull is built from a list of measured and predicted phases of these elements, in the same method. Most of those were relaxed by a learned potential and then loosely by DFT, which in a few left the potential's cell as it was.", "In our tests the cohesive energies of 22 transition metals missed by 0.4 eV per atom on average, and a compound carries its elements' errors in proportion.", "The states at the Fermi level are averaged over about 0.1 eV.", "A label such as Fe1 counts that element's sites, in the structure's order.", "The formation energy is relative to ferromagnetic bcc Fe, ferromagnetic fcc Co (lower in r²SCAN than its usual form) and ferromagnetic fcc Ni.", "Our list of phases has no other structure of this formula, so none was compared.", "r²SCAN puts the magnetic metals Cr, Fe and Co too low in energy beside many of their compounds, so one that has been made can seem unstable, most of all where that element is among its competing phases. In our tests, the formation energies of CoSb, Co₂P, Zr₂Co, HfCo₂, FeGe, FeSi and Cr₃Si lay about 0.1 to 0.2 eV per atom above measured ones, but those of Pt's alloys with Cr or Fe (CrPt₃, FePt, FePt₃ and Fe₃Pt) lay about as far below.", "r²SCAN can give a metal moments that are too large, or that the real one lacks, and can choose the wrong order."], "structure": {"cell": {"a": 4.02, "c": 19.723}, "sites": [["Fe", "6c", 0, 0, 0.124], ["Fe", "6c", 0, 0, 0.249], ["Fe", "6c", 0, 0, 0.374], ["Co", "3a", 0, 0, 0], ["Ni", "3b", 0, 0, 0.5]], "relaxed_in": "r²SCAN", "before_relaxation": {"source": "a calculated one from the Alexandria database", "space_group": "R-3m", "cell": {"a": 4.037, "c": 19.726}, "sites": [["Fe", "6c", 0, 0, 0.124], ["Fe", "6c", 0, 0, 0.2492], ["Fe", "6c", 0, 0, 0.3741], ["Co", "3a", 0, 0, 0], ["Ni", "3b", 0, 0, 0.5]]}}, "values": {"formation_energy_eV_per_atom": -0.087, "energy_above_hull_meV_per_atom": 12, "cohesive_energy_eV_per_atom": 4.76, "band_gap_eV": 0.0, "states_at_fermi_level_per_eV_per_atom": 0.25, "unenhanced_sommerfeld_coefficient_mJ_per_K2_per_mol_of_atoms": 0.59, "density_g_per_cm3": 8.17, "volume_Å3_per_atom": 11.5, "magnetic_order": "ferromagnetic", "kind_of_order_is_decided_in_this_method": true, "net_moment_μB_per_formula_unit": 19.03, "dimensions_of_bonding": 3, "is_polar": false, "nearest_neighbours_Å": {"Fe–Co": 2.45, "Fe–Fe": 2.45, "Fe–Ni": 2.47}, "neighbours": {"Fe1": "1 Co at 2.45 Å, 10 Fe (4 at 2.45 to 2.47 and 6 at 2.84 to 2.87 Å) and 3 Ni at 2.47 Å", "Fe2": "8 Fe at 2.45 to 2.48 Å, 3 Ni at 2.83 Å and 3 Co at 2.86 Å", "Fe3": "3 Co at 2.46 Å, 10 Fe (4 at 2.46 to 2.48 and 6 at 2.82 to 2.84 Å) and 1 Ni at 2.49 Å", "Co": "14 Fe (2 at 2.45, 6 at 2.46 and 6 at 2.86 Å)", "Ni": "14 Fe (6 at 2.47, 2 at 2.49 and 6 at 2.83 Å)"}, "lowest_mixture_of_other_formulas": [{"formula": "Fe5Co2", "space_group": "R-3m", "share_of_atoms": 0.438, "formation_energy_eV_per_atom": -0.146, "structure_is_from": "Alexandria"}, {"formula": "Fe8Ni", "space_group": "I4/mmm", "share_of_atoms": 0.402, "formation_energy_eV_per_atom": -0.044, "structure_is_from": "Alexandria"}, {"formula": "FeNi", "space_group": "P4/mmm", "share_of_atoms": 0.161, "formation_energy_eV_per_atom": -0.105, "structure_is_from": "the Materials Project"}], "energy_above_that_mixture_meV_per_atom": 12}, "notes_on_the_results": {"notes": ["Its electrons could fill whole bands, but these overlap the next by at least 1.43 eV."]}, "run_times": {"relaxation_and_ground_state": ["The learned potential PET-OMat, first guess at the structure, which DFT may not use (8 atoms): 8 s on 4 vCPUs (AMD EPYC).", "r²SCAN single point, 21 runs (8 atoms): from 9 s (500 k-points, light settings) to 28 s (500 k-points, spin-polarised, light settings) on 4 vCPUs (AMD EPYC), summing to 5.9 min.", "r²SCAN single point, 20 runs (spin-polarised): from 13 s (16 atoms, 250 k-points, light settings) to 64 s (32 atoms, 252 k-points) on 16 vCPUs, summing to 6.8 min.", "r²SCAN relaxation, 6 runs (spin-polarised): from 14 s (8 atoms, 500 k-points, 6 steps) to 2.0 min (32 atoms, 120 k-points, 6 steps) on 16 vCPUs (AMD EPYC), summing to 5.3 min.", "r²SCAN single point with band energies (8 atoms, 864 k-points, bands at 213 k-points, spin-polarised): 16 s on 16 vCPUs (AMD EPYC).", "Together these used 3.7 vCPU-hours."]}}